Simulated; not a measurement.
{"formula": "Y2Pd3GaSn4", "space_group": "P-4m2", "property": "Mössbauer parameters", "of": {"nucleus": "119Sn"}, "method": {"name": "r²SCAN", "program": "dft", "known_error": "In our tests its isomer shifts missed 27 measured ones by 0.12 mm/s on average, and its splittings were typically a quarter off, and too large for tin(II)."}, "notes": ["The parameters are for atoms at rest. Velocities are for the γ ray of 23.87 keV. The splitting has the sign of eQVzz, for the excited level's tabulated quadrupole moment Q of −132 mb (Stone, IAEA, INDC(NDS)-0833, 2021). A site's number counts its element's sites in the structure's order.", "The isomer shift is against CaSnO₃ or SnO₂, from the density at the nucleus by a straight line that is fitted to the measured shifts of 27 sites. How well it ranks similar crystals hasn't been tested.", "Spin–orbit coupling is left out, which can move the gradients at and beside Sn. In our tests it moved some heavy elements' by next to nothing, and Bi's in Bi₂Se₃ by over half."], "structure": {"cell": {"a": 4.273, "c": 11.829}, "sites": [["Y", "2g", 0, 0.5, 0.2486], ["Pd", "1a", 0, 0, 0], ["Pd", "2g", 0, 0.5, 0.6421], ["Ga", "1b", 0.5, 0.5, 0], ["Sn", "1c", 0.5, 0.5, 0.5], ["Sn", "1d", 0, 0, 0.5], ["Sn", "2g", 0, 0.5, 0.8589]], "relaxed_in": "r²SCAN", "starting_structure": "a guess, made by putting other elements into a known structure and scaling its cell"}, "values": {"sites": {"Sn1": {"isomer_shift_mm_per_s": 1.7, "quadrupole_splitting_mm_per_s": 0.99, "Vzz_1e21_V_per_m2": -11.9, "asymmetry": 0, "Vzz_axis": "along c"}, "Sn2": {"isomer_shift_mm_per_s": 1.69, "quadrupole_splitting_mm_per_s": 1.04, "Vzz_1e21_V_per_m2": -12.6, "asymmetry": 0, "Vzz_axis": "along c"}, "Sn3": {"isomer_shift_mm_per_s": 1.63, "quadrupole_splitting_mm_per_s": -0.63, "Vzz_1e21_V_per_m2": 7.33, "asymmetry": 0.51, "Vzz_axis": "at right angles to c"}}, "mean_isomer_shift_mm_per_s": 1.66}, "ground_state": {"method": "r²SCAN", "program": "dft", "energy_above_hull_meV_per_atom": 80, "magnetic_order": "none"}, "notes_on_the_results": {"notes": ["By Löwdin's projections, Sn1's valence shell holds 1.33 s and 2.85 p electrons, of which the p orbital along the axis of Vzz holds 1.12 electrons, and the two across it 0.86 each on average; Sn2's valence shell holds 1.34 s and 2.86 p electrons, of which the p orbital along the axis of Vzz holds 1.13 electrons, and the two across it 0.86 each on average; Sn3's valence shell holds 1.25 s and 3.00 p electrons, of which the p orbital along the axis of Vzz holds 0.93 electrons, and the two across it 1.04 each on average. These counts move charge from anions to cations, so they compare only between sites with like neighbours, and to about 0.03 electron. In our tests such counts followed large changes of a gradient, but not always those of about 10%. In a few test crystals an s electron was worth about +3.6 mm/s of shift, and a p electron −0.4."]}, "run_times": {"this_property": ["r²SCAN single point with electric field gradients (10 atoms, 1,960 k-points): 16 s on 16 vCPUs (AMD EPYC).", "r²SCAN single point with electric field gradients (10 atoms, 864 k-points): 56 s on 4 vCPUs (AMD EPYC).", "r²SCAN single point (10 atoms, 384 k-points): 48 s on 4 vCPUs (AMD EPYC).", "Together these used 11 vCPU-minutes."]}}